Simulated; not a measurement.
{"formula": "Sc4CPSe2", "space_group": "P2/m", "property": "optical response and colour of a metal", "method": {"name": "r²SCAN", "program": "dft", "known_error": "In our tests on 21 metals, its reflectance near 633 nm missed the measured one by 4 percentage points in the median, but by 19 to 28 in copper, TiN and AuAl₂, and in an earlier test by 38 in VN."}, "notes": ["The spectrum is that of independent particles, without local fields or spin–orbit coupling. The free electrons' damping isn't calculated, but taken as 0.1 eV. The transitions between bands are smeared by 0.1 eV, and their lifetimes, which would smooth peaks and dips, are left out.", "A reflectance is a flat surface's at normal incidence, and the colour is that of its mirror reflection in daylight. They and ε are means over polarisations. The film is free-standing and has that mean ε, and the sunlight is AM1.5G. The sphere is far smaller than the wavelength, and a value for a range is a mean over photon energy.", "The lowest plasmon is taken as the first energy at which ε₁ rises through zero with an ε₂ under 2, or under 5 if that zero is sharp. The strongest peak of energy loss can lie far higher."], "structure": {"cell": {"a": 6.381, "b": 3.645, "c": 6.539, "beta": 108.75}, "sites": [["Sc", "2m", 0.2364, 0, 0.7867], ["Sc", "2n", 0.2166, 0.5, 0.2067], ["C", "1a", 0, 0, 0], ["P", "1e", 0.5, 0.5, 0], ["Se", "1f", 0, 0.5, 0.5], ["Se", "1g", 0.5, 0, 0.5]], "relaxed_in": "r²SCAN", "starting_structure": "a calculated one from the Alexandria database"}, "values": {"unscreened_plasma_energy_of_free_electrons_eV": 3.43, "least_unscreened_plasma_energy_over_polarisations_eV": 2.89, "polarisation_of_plasmon_and_onset": "in the direction in which the crystal conducts best", "lowest_plasmon_eV": 1.1, "interband_onset_eV": null, "width_of_clear_window_above_plasmon_eV": 0.08, "reflectance_percent": {"450 nm": 36, "550 nm": 38, "633 nm": 36, "650 nm": 35}, "permittivity_at_633_nm": {"ε1": 13, "ε2": 7.3}, "interband_ε2": {"0.5 eV": 3.6, "0.75 eV": 2.3, "1 eV": 0.82, "1.25 eV": 0.78, "1.5 eV": 1.2, "2 eV": 7.8, "3 eV": 8.6, "5 eV": 10}, "colour_CIELAB": {"L*": 68, "a*": -3, "b*": 2, "C*": 3}, "sunlight_absorbed_by_an_opaque_piece_percent": 64, "daylight_through_a_10_nm_film_percent": 38, "width_of_hyperbolic_range_eV": 0.08, "absorption_of_a_small_sphere_in_water_um2_per_um3": {"400 to 700 nm": 11, "700 to 1350 nm": 6.8}, "mean_interband_ε2_from_800_to_2500_nm": 1.5}, "ground_state": {"method": "r²SCAN", "program": "dft", "energy_above_hull_meV_per_atom": 34, "magnetic_order": "none"}, "notes_on_the_results": {"notes": ["The free electrons' plasma energy is 3.43 eV (3.7 along b, 3.6 perpendicular to the bc plane and 2.9 along c). The plasmon is given for light polarised in the direction in which the crystal conducts best. With the transitions between bands, the lowest plasmon lies at 1.10 eV, where that polarisation's ε₁ rises through zero and ε₂, with the free electrons' part, is 1.9.", "Up to 8 eV, the mean ε₂ of the transitions between bands has local peaks of 11 at 2.5 eV and 10 at 5.0 eV. For light polarised in the direction in which the crystal conducts best, the ε₂ of the transitions between bands is already over 1 at 0.3 eV, the lowest energy that is looked at, so no onset is given. But it falls under 1 higher up. Counting only energies below 5 eV, it stays there longest from 0.72 eV, and that stretch ends at 1.17 eV. It stays under 1 from the plasmon up to 1.17 eV, which is a clear window of 0.08 eV, less than the transitions are smeared by.", "At 633 nm, depending on the polarisation, the reflectance runs from 34 to 38%, a contrast of 4 points.", "Between 0.5 and 5 eV, a small sphere of it in water absorbs with its most prominent peak at 0.99 eV, where its cross-section for each volume is 30 μm² per μm³ and ε is −3.2 + 2.1i for the polarisation that absorbs most. By 5 eV that cross-section has risen further, to 40. The sphere's plasmon needs ε₁ near −3.5 and a small ε₂.", "From 0.94 eV to 1.02 eV the crystal is hyperbolic: ε₁ is negative for one polarisation and positive for another, and in both larger in size than ε₂. The loss matters least at 0.97 eV, where ε is −3.9 + 2.2i along b and 2.3 + 1.4i nearly perpendicular to the ab plane. Its lower end is set by the positive ε₁, and just beyond it ε is 1.3 + 1.6i nearly perpendicular to the ab plane. Its upper end is set by the negative ε₁, and just beyond it ε is −1.9 + 2.0i along b."]}, "run_times": {"this_property": ["r²SCAN single point with independent-particle optics (8 atoms, 384 k-points, 96-point k-mesh for the optics, 107 bands, k·p interpolation between the k-points): 69 s on 4 vCPUs (AMD EPYC)."]}}